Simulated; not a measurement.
{"formula": "C17H12BrCl4NO2", "space_group": "P2_1", "property": "Bader charges", "method": {"name": "r²SCAN+rVV10, with Bader's analysis of the density", "program": "our DFT code", "known_error": "In our tests on over 100 crystals, our DFT code's and VASP's mean charges of an element differed by 0.01 e in the median, and by about 0.3 e at most, in perchlorates, where our DFT code's match a calculation with all the electrons."}, "notes": ["Sites are numbered by element in the order of the structure's list, and are given only where an element's atoms differ by 0.05 e or more.", "A Bader charge is not an oxidation state: in a salt it's usually smaller, and in an alloy it also counts how the atoms share the space.", "Our own script averages the atoms' charges, and gives any maximum of the density on a bond between two like atoms of a non-metal or metalloid to those atoms.", "The remaining notes are on the crystal's structure and ground state.", "In a crystal of molecules, the gap in r²SCAN+rVV10 was typically 35 to 45% narrower than by G₀W₀ in our tests."], "structure": {"cell": {"a": 5.882, "b": 9.227, "c": 16.504, "beta": 96.02}, "sites": [["C", "2a", 0.0111, 0, 0.229], ["C", "2a", 0.0492, 0.7392, 0.2208], ["C", "2a", 0.0532, 0.2423, 0.098], ["C", "2a", 0.0802, 0.3645, 0.7929], ["C", "2a", 0.0959, 0.1192, 0.0525], ["C", "2a", 0.1201, 0.7494, 0.8438], ["C", "2a", 0.1215, 0.6737, 0.5556], ["C", "2a", 0.1157, 0.2163, 0.483], ["C", "2a", 0.1368, 0.6314, 0.7772], ["C", "2a", 0.1805, 0.3661, 0.0849], ["C", "2a", 0.1951, 0.6955, 0.6992], ["C", "2a", 0.2371, 0.0085, 0.2642], ["C", "2a", 0.2611, 0.1234, 0.9987], ["C", "2a", 0.2723, 0.7503, 0.257], ["C", "2a", 0.32, 0.6499, 0.8475], ["C", "2a", 0.3682, 0.8844, 0.2788], ["C", "2a", 0.3789, 0.253, 0.9931], ["H", "2a", -0.0012, 0.5198, 0.9413], ["H", "2a", 0.026, 0.1343, 0.7945], ["H", "2a", 0.1501, 0.8572, 0.8209], ["H", "2a", 0.1535, 0.4658, 0.1176], ["H", "2a", 0.1874, 0.5885, 0.5188], ["H", "2a", 0.2325, 0.7686, 0.5585], ["H", "2a", 0.2564, 0.3554, 0.8193], ["H", "2a", 0.3052, 0.0294, 0.9645], ["H", "2a", 0.3316, 0.5652, 0.8932], ["H", "2a", 0.3088, 0.1132, 0.283], ["H", "2a", 0.4583, 0.3911, 0.6921], ["H", "2a", 0.4808, 0.6953, 0.8334], ["O", "2a", 0.1037, 0.617, 0.6346], ["O", "2a", 0.3121, 0.8019, 0.6936], ["N", "2a", 0.3405, 0.3723, 0.0332], ["Br", "2a", 0.447, 0.5791, 0.277], ["Cl", "2a", 0.0837, 0.2809, 0.5823], ["Cl", "2a", 0.2321, 0.3535, 0.423], ["Cl", "2a", 0.3058, 0.0653, 0.4898], ["Cl", "2a", 0.4016, 0.7607, 0.0702]], "relaxed_in": "r²SCAN+rVV10", "starting_structure": "a measured one from the Crystallography Open Database"}, "values": {"mean_charges_e": {"C": 0.21, "H": 0.08, "O": -1.19, "N": -1.3, "Br": -0.04, "Cl": -0.19}, "charges_of_unlike_sites_e": {"C1": 0.02, "C2": 0.01, "C3": 0.01, "C4": -0.04, "C5": -0.02, "C6": -0.02, "C7": 0.51, "C8": 0.37, "C9": -0.04, "C10": 0.55, "C11": 1.63, "C12": -0.02, "C13": 0.02, "C14": -0.11, "C15": -0.05, "C16": 0.01, "C17": 0.69, "H1": 0.08, "H2": 0.06, "H3": 0.07, "H4": 0.07, "H5": 0.1, "H6": 0.12, "H7": 0.07, "H8": 0.12, "H9": 0.08, "H10": 0.07, "H11": 0.08, "H12": 0.08, "O1": -1.15, "O2": -1.23, "Cl1": -0.17, "Cl2": -0.18, "Cl3": -0.18, "Cl4": -0.24}, "mean_basin_volumes_Å3": {"C": 9.3, "H": 6.3, "O": 15.4, "N": 15.9, "Br": 36.8, "Cl": 29.2}}, "ground_state": {"method": "r²SCAN+rVV10", "program": "our DFT code", "energy_above_hull_meV_per_atom": 304, "magnetic_order": "none"}, "notes_on_the_results": {"notes": ["The basins leave out 3% of the cell, where the density is under 0.001 electrons per bohr³."]}, "run_times": {"this_property": ["Our DFT code, r²SCAN+rVV10 single point with Bader charges (74 atoms, 48 k-points): 95 s on 16 vCPUs (Intel Xeon)."]}}